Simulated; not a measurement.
{"formula": "C16H21ClNRu", "space_group": "P-1", "property": "Bader charges", "method": {"name": "r²SCAN+rVV10, with Bader's analysis of the density", "program": "our DFT code", "known_error": "In our tests on over 100 crystals, our DFT code's and VASP's mean charges of an element differed by 0.01 e in the median, and by about 0.3 e at most, in perchlorates, where our DFT code's match a calculation with all the electrons."}, "notes": ["Sites are numbered by element in the order of the structure's list, and are given only where an element's atoms differ by 0.05 e or more.", "A Bader charge is not an oxidation state: in a salt it's usually smaller, and in an alloy it also counts how the atoms share the space.", "Our own script averages the atoms' charges, and gives any maximum of the density on a bond between two like atoms of a non-metal or metalloid to those atoms."], "caution": "The crystal's structure or ground state is in some doubt; see the notes after the results.", "structure": {"cell": {"a": 9.17, "b": 9.331, "c": 10.088, "alpha": 63.58, "beta": 81.84, "gamma": 68.63}, "sites": [["N", "2i", 0.0931, 0.4406, 0.1473], ["H", "2i", 0.0087, 0.6189, 0.341], ["H", "2i", 0.0499, 0.7599, 0.1629], ["H", "2i", 0.0286, 0.1498, 0.282], ["H", "2i", 0.0605, 0.049, 0.0872], ["H", "2i", 0.0914, 0.1597, 0.7269], ["H", "2i", 0.1225, 0.57, 0.5511], ["H", "2i", 0.1265, 0.5381, 0.1365], ["H", "2i", 0.148, 0.9097, 0.5203], ["H", "2i", 0.2406, 0.9593, 0.1851], ["H", "2i", 0.2282, 0.9221, 0.0299], ["H", "2i", 0.2601, 0.6369, 0.5918], ["H", "2i", 0.3243, 0.4771, 0.527], ["H", "2i", 0.2891, 0.4287, 0.3188], ["H", "2i", 0.3402, 0.9258, 0.656], ["H", "2i", 0.3922, 0.0903, 0.2297], ["H", "2i", 0.4115, 0.1879, 0.5549], ["H", "2i", 0.4515, 0.5652, 0.756], ["H", "2i", 0.4107, 0.6299, 0.237], ["H", "2i", 0.4469, 0.5928, 0.0765], ["H", "2i", 0.4514, 0.9872, 0.8711], ["H", "2i", 0.4834, 0.7904, 0.868], ["Ru", "2i", 0.1357, 0.4419, 0.9385], ["C", "2i", 0.0426, 0.2658, 0.7584], ["C", "2i", 0.1129, 0.1563, 0.3422], ["C", "2i", 0.1526, 0.3033, 0.2846], ["C", "2i", 0.1681, 0.2798, 0.8258], ["C", "2i", 0.181, 0.0225, 0.4752], ["C", "2i", 0.187, 0.017, 0.0753], ["C", "2i", 0.2393, 0.5263, 0.5977], ["C", "2i", 0.2283, 0.1703, 0.9742], ["C", "2i", 0.2547, 0.3952, 0.7538], ["C", "2i", 0.2588, 0.3141, 0.364], ["C", "2i", 0.2891, 0.0317, 0.5523], ["C", "2i", 0.3275, 0.1789, 0.4959], ["C", "2i", 0.3558, 0.2156, 0.9935], ["C", "2i", 0.373, 0.3514, 0.8591], ["C", "2i", 0.4579, 0.1285, 0.1286], ["C", "2i", 0.4977, 0.4284, 0.8244], ["Cl", "2i", 0.1879, 0.7072, 0.8906]], "relaxed_in": "r²SCAN+rVV10", "starting_structure": "a measured one from the Crystallography Open Database"}, "values": {"mean_charges_e": {"N": -1.14, "H": 0.06, "Ru": 0.94, "C": -0.03, "Cl": -0.67}, "charges_of_unlike_sites_e": {"H1": 0.02, "H2": 0.04, "H3": 0.12, "H4": 0.07, "H5": 0.06, "H6": 0.03, "H7": 0.41, "H8": 0.05, "H9": 0.02, "H10": 0.04, "H11": 0.03, "H12": 0.01, "H13": 0.04, "H14": 0.07, "H15": 0.05, "H16": 0.04, "H17": 0.04, "H18": 0.01, "H19": 0.06, "H20": 0.04, "H21": 0.04, "C1": -0.02, "C2": -0.05, "C3": 0.37, "C4": -0.09, "C5": -0.05, "C6": -0.02, "C7": 0.01, "C8": -0.1, "C9": -0.12, "C10": -0.05, "C11": -0.04, "C12": -0.04, "C13": -0.1, "C14": -0.09, "C15": -0.02, "C16": -0.01}, "mean_basin_volumes_Å3": {"N": 10.6, "H": 6.4, "Ru": 14.6, "C": 9.8, "Cl": 30.2}}, "ground_state": {"method": "r²SCAN+rVV10", "program": "our DFT code", "energy_above_hull_meV_per_atom": 134, "magnetic_order": "none"}, "notes_on_the_results": {"notes": ["The basins leave out 4% of the cell, where the density is under 0.001 electrons per bohr³.", "The remaining notes are on the crystal's structure and ground state.", "In our tests on crystals of molecules, so narrow a gap in r²SCAN+rVV10 was typically 25 to 40% narrower than HSE06's."]}, "run_times": {"this_property": ["Our DFT code, r²SCAN+rVV10 single point with Bader charges (80 atoms, 60 k-points): 64 s on 16 vCPUs (Intel Xeon)."]}}